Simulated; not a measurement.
{"formula": "ScAsO3", "space_group": "R3m", "property": "spin–orbit splittings at the band edges", "method": {"name": "r²SCAN with spin–orbit coupling", "program": "our DFT code", "known_error": "In our tests on 11 semiconductors with no atom heavier than tellurium, r²SCAN's split-off energies were typically 5% under the measured ones (in Carrier and Wei, arXiv:cond-mat/0403409), while its gaps are usually too narrow, and its spin splittings have had only one test against measurement (Sakano et al., arXiv:1205.3005)."}, "notes": ["The bands, and so the gap, were made self-consistent with spin–orbit coupling, with no atom moved.", "Coordinates of k are in the reciprocal axes of the conventional cell.", "The remaining notes are on the crystal's structure and ground state.", "The gap in r²SCAN is typically 20 to 30% too narrow, by our tests."], "structure": {"cell": {"a": 5.748, "c": 7.619}, "sites": [["Sc", "3a", 0, 0, 0], ["As", "3a", 0, 0, 0.3626], ["O", "9b", 0.1857, 0.8143, 0.8915]], "relaxed_in": "r²SCAN", "starting_structure": "a calculated one, made by putting other elements into a structure from the Materials Project or the Crystallography Open Database and relaxing it with the learned potential PET-OMat"}, "values": {"r²SCAN_gap_without_the_coupling_eV": 4.64, "r²SCAN_gap_with_the_coupling_eV": 4.64, "valence_top_at": "zone-boundary point k = (0, 0, 1.5)", "conduction_bottom_at": "zone-boundary point k = (0.5, 0, 0.5)", "valence_spin_splitting_meV": 0, "valence_spin_splitting_coefficient_α_eV_Å": "under 0.05", "conduction_spin_splitting_meV": 0, "conduction_spin_splitting_coefficient_α_eV_Å": 0.09}, "ground_state": {"method": "r²SCAN", "program": "our DFT code", "energy_above_hull_meV_per_atom": 29, "magnetic_order": "none"}, "notes_on_the_results": {"notes": ["Without the coupling, neither edge is a threefold level that lies clear of the other bands, so no split-off energy is given.", "Spins at the valence edge: the band's two branches lie within 1 meV of each other. Near the zone-boundary point k = (0, 0, 1.5) they have no splitting that is linear in k, or one with a coefficient under 0.05 eV Å.", "Spins at the conduction edge: the band's two branches lie within 1 meV of each other. Near the zone-boundary point k = (0.5, 0, 0.5) they part by 2αk, with a linear coefficient α of 0.09 eV Å roughly along [2 1 3], 0.07 along [0 1 0], and next to nothing at right angles to both. The spins circle round the point at right angles to k, in Rashba's pattern. Their component along any one axis makes up at most 63% of their squared length, with each direction of k weighted by its splitting squared. The points that are equivalent to it, or nearly, have other axes, and over them all the share is 34%. Rashba's pattern makes up 85% of the spins' squared length, with the same weights.", "The remaining notes are on the crystal's structure and ground state.", "An estimate puts this formula's other structure higher. It rests on a stored DFT result in VASP's r²SCAN, shifted by a fit to the scale of our DFT code's r²SCAN. Only the shift depends on a structure that a learned potential relaxed."]}, "run_times": {"this_property": ["Our DFT code, r²SCAN+SOC single point with band energies (5 atoms, 112 k-points, with a search for the band edges over many further k-points): 10 s on 16 vCPUs (AMD EPYC)."]}}